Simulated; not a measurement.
{"formula": "RbLiB2Cl8", "space_group": "R-3", "property": "refractive index and optical absorption", "method": {"name": "r²SCAN by independent particles, moved to HSE06's gap, without excitons, local fields, phonons or spin–orbit coupling", "program": "dft", "known_error": "In our tests on 54 crystals with direct gaps over 1.2 eV, it missed the refractive index measured below the gap by 3% on average, while Abbe numbers were about a quarter too high, and absorption near the edge was often only half the measured."}, "notes": ["The onsets rest on HSE06's gap, which is too narrow in such halides, and leave out excitons, which lower a real edge and so take back part of that error. In our tests on five, that gap lay from 1.5 eV under the measured edge of absorption to 0.3 above it.", "Coordinates of k are in the reciprocal axes of the conventional cell.", "The remaining notes are on the crystal's structure and ground state.", "The gap of a halide in r²SCAN is typically 25 to 35% too narrow, by our tests."], "structure": {"cell": {"a": 6.008, "c": 26.659}, "sites": [["Rb", "3a", 0, 0, 0], ["Li", "3b", 0, 0, 0.5], ["B", "6c", 0, 0, 0.2478], ["Cl", "6c", 0, 0, 0.3174], ["Cl", "18f", 0.0004, 0.2944, 0.2255]], "relaxed_in": "r²SCAN", "starting_structure": "a calculated one from the Alexandria database"}, "values": {"refractive_index_at_long_wavelengths": 1.68, "electronic_permittivity": 2.83, "refractive_index_at_589_nm": 1.7, "birefringence_at_long_wavelengths": 0.006, "birefringence_at_589_nm": 0.006, "abbe_number": 55, "onset_of_direct_absorption_at_1_per_μm_eV": 7.68, "onset_above_band_gap_eV": 0.03, "onset_of_direct_absorption_at_10_per_μm_eV": 7.96, "direct_absorption_at_589_nm_per_μm": 0, "efficiency_of_an_ideal_solar_cell_0.5_μm_thick_by_direct_absorption_percent": 0.0}, "ground_state": {"method": "r²SCAN", "program": "dft", "energy_above_hull_meV_per_atom": 22, "magnetic_order": "none"}, "notes_on_the_results": {"notes": ["Every transition is moved up by 0.88 eV, which makes the least direct gap 7.66 eV, as in HSE06. The band gap in HSE06 is 7.64 eV, and without phonons nothing is absorbed between the two.", "The transition across r²SCAN's least direct gap, at a point near k = (0.67, −0.38, 0.58), is weak: its Kane energy 2|p|²/m is 0.17 eV, as a mean over polarisations (0.08 across c and 0.35 along c). The first transition at that point whose mean Kane energy is 1 eV or more lies 0.98 eV higher.", "The polarisations' onsets lie close together: their spread, from where one reaches 1 per μm to where all do, is 0.03 eV.", "Up to 15 eV, the mean ε₂, smoothed by 0.1 eV, has peaks of 4.6 at 9.8 eV and 6.1 at 11.9 eV."]}, "run_times": {"this_property": ["HSE06 single point with band energies (12 atoms, 25 k-points, bands at 6 k-points): 7 s on 16 vCPUs (AMD EPYC).", "r²SCAN single point with independent-particle optics (12 atoms, 81 k-points, 98 bands, k·p interpolation between the k-points): 57 s on 4 vCPUs (Intel Xeon).", "r²SCAN single point with independent-particle optics (12 atoms, 81 k-points, 1 k-point for the optics, 37 empty bands): 10 s on 4 vCPUs (Intel Xeon).", "Together these used 6.3 vCPU-minutes."]}}